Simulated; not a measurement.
{"formula": "Ba2Ag5BiS6", "space_group": "C2/m", "property": "effective masses", "method": {"name": "r²SCAN without spin–orbit coupling or phonons, as the bare bands' conductivity masses, averaged over each edge's carriers at 300 K", "program": "The DFT code and BoltzTraP2 26.3.1", "known_error": "Without spin–orbit coupling, masses in compounds of Tl, Pb, Bi, Po or At can be far off, and in our tests on two lead chalcogenides were about four times the measured ones or more."}, "notes": ["A carrier's mass is the harmonic mean over directions.", "The distance to the next band is the least at one k-point, among the states within 0.1 eV of the edge.", "Spin–orbit coupling on its heavy atoms can change the masses markedly.", "Values are capped at 50 mₑ. A heavier mass is only rough, and the interpolation's noise can make it far too light.", "Coordinates of k are in the reciprocal axes of the conventional cell.", "The remaining notes are on the crystal's structure and ground state.", "r²SCAN puts Cu's and Ag's filled d levels too high, so such a compound's gap is typically 0.6 to 1.1 eV too narrow, and can close.", "With spin–orbit coupling a gap in r²SCAN is usually too narrow, so it needn't be nearer the real one than the gap without."], "values": {"electron_mass_mₑ": 0.64, "electron_masses_by_direction_mₑ": {"along b": 0.24, "along a": 2.0, "normal to the ab plane": "over 50"}, "electron_density_of_states_mass_mₑ": 1.8, "effective_density_of_conduction_states_at_300_K_per_cm3": 6.1e+19, "conduction_bottom_at": "zone-boundary point k = (1, 0, 0)", "distance_to_the_next_conduction_band_eV": 0.2, "hole_mass_mₑ": 1.7, "hole_masses_by_direction_mₑ": {"along b": 0.81, "at 10° from a": 2.7, "at 10° from the normal to the ab plane": 6.0}, "hole_density_of_states_mass_mₑ": 1.9, "effective_density_of_valence_states_at_300_K_per_cm3": 6.6e+19, "valence_top_at": "Γ", "distance_to_the_next_valence_band_eV": 0.17}, "structure": {"cell": {"a": 13.857, "b": 4.235, "c": 11.358, "beta": 95.27}, "sites": [["Ag", "2a", 0, 0, 0], ["Ag", "4i", 0.018, 0, 0.2483], ["Ag", "4i", 0.3549, 0, 0.0381], ["Ba", "4i", 0.2535, 0, 0.7053], ["Bi", "2d", 0, 0.5, 0.5], ["S", "4i", 0.1305, 0, 0.4508], ["S", "4i", 0.1597, 0, 0.1002], ["S", "4i", 0.4131, 0, 0.2628]], "relaxed_in": "r²SCAN", "starting_structure": "a guess, made by putting other elements into another crystal's structure, and relaxing or resizing it with learned potentials"}, "ground_state": {"method": "r²SCAN", "program": "dft", "energy_above_hull_meV_per_atom": 0, "magnetic_order": "none"}, "notes_on_the_results": {"notes": ["Electrons, whose edge lies at the zone-boundary point k = (1, 0, 0): 0.24 mₑ along b, 2.05 along a and 50 normal to the ab plane, with a harmonic mean of 0.64. Their density-of-states mass, with all bands and valleys, is 1.80 mₑ. At the edge's own wavevector, the next band lies 0.63 eV higher. Among the states within 0.1 eV of the edge, that vertical distance falls to about 0.20 eV."]}, "run_times": {"this_property": ["r²SCAN single point with band energies, 6 runs (14 atoms, 36 k-points): from 9 s (bands at 50 k-points) to 25 s (bands at 320 k-points) on 16 vCPUs (AMD EPYC), summing to 1.8 min.", "r²SCAN single point with band energies (14 atoms, 36 k-points, bands at 1 k-point): 13 s on 4 vCPUs (AMD EPYC).", "BoltzTraP2, band interpolation and Boltzmann transport (14 atoms, 6 bands, 756 irreducible k-points): 25 s on 4 vCPUs (Intel Xeon).", "Together these used 31 vCPU-minutes."]}}